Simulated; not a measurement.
{"material": "amorphous Si₈₀Al₂₀ oxynitride with 48% N", "nominal_atomic_percent": {"Al": 7.9, "N": 29.04, "O": 31.46, "Si": 31.59}, "how_its_cells_were_made": "The learned potential PET-MAD-S 1.6 cooled 6 melts of about 102 atoms (starting temperature 3800 to 4300 K) at 83 to 94 K/ps, with its pressure corrected to DFT's, to 45% of their starting temperature, and then to 300 K in a few ps. VASP, in r²SCAN+rVV10 without spin, then relaxed each glass's atoms and volume at 0 K. Springs kept the hot anions from pairing. So fast a quench leaves more disorder than a real glass has, and the composition may really crystallise or unmix.", "cell": "Number 3 of 6. One cell's values scatter about the glass's.", "atoms_in_the_cell": {"Al": 8, "N": 30, "O": 33, "Si": 33}, "structure": {"method": "A learned potential's quench, last relaxed in r²SCAN+rVV10 by our DFT code.", "cubic_cell_side_angstrom": 10.543, "positions_angstrom": {"Al": [[0.41, 8.58, 2.88], [7.52, 3.57, 6.78], [9.19, 5.76, 7.9], [10.08, 4.89, 5.11], [2.99, 10.35, 7.08], [1.98, 6.13, 1.48], [6.83, 0.88, 0.31], [7.47, 0.72, 5.66]], "N": [[3.58, 2.07, 1.63], [9.05, 5.73, 9.76], [1.34, 5.31, 5.4], [6.96, 1.83, 7.1], [4.13, 10.03, 2.41], [6.38, 7.47, 5.1], [6.82, 8.8, 2.83], [2.88, 10.42, 10.49], [6.88, 4.68, 0.56], [6.55, 4.67, 5.67], [4.4, 7.94, 3.85], [5.57, 2.27, 9.8], [0.33, 6.45, 7.67], [9.35, 4.18, 6.74], [2.22, 2.82, 4.17], [0.98, 2.72, 1.68], [2.51, 4.83, 2.69], [1.43, 5.22, 10.49], [2.89, 0.55, 5.42], [2.86, 7.81, 1.21], [0.23, 0.95, 10.3], [9.38, 1.72, 2.26], [6.64, 0.97, 2.17], [9.73, 4.61, 1.56], [4.48, 0.85, 7.35], [8.64, 10.03, 6.51], [5.64, 10.4, 4.84], [2.66, 2.59, 9.66], [8.13, 2.22, 10.32], [4.28, 8.22, 9.22]], "O": [[5.38, 6.5, 7.39], [9.63, 1.71, 7.98], [1.58, 8.36, 9.25], [1.76, 0.35, 8.13], [9.5, 8.45, 8.59], [5.99, 9.93, 10.5], [8.3, 6.79, 1.64], [2.45, 4.66, 7.91], [7.17, 4.14, 8.45], [1.46, 0.21, 2.12], [4.37, 4.3, 0.64], [7.96, 6.57, 7.04], [9.76, 8.71, 4.36], [1.09, 2.55, 6.54], [5.65, 3.91, 3.05], [9.22, 5.99, 4.0], [9.56, 9.3, 2.02], [10.11, 3.53, 4.04], [0.27, 3.68, 8.98], [3.99, 4.85, 4.97], [8.34, 10.5, 9.34], [6.76, 8.92, 8.19], [7.67, 2.19, 4.55], [1.93, 8.64, 3.62], [6.73, 7.31, 10.2], [5.67, 6.29, 2.25], [2.78, 7.03, 7.12], [8.26, 0.03, 3.99], [4.26, 8.84, 6.61], [0.67, 8.99, 6.69], [0.38, 6.9, 2.18], [0.29, 0.56, 5.07], [4.97, 2.46, 5.05]], "Si": [[9.5, 6.05, 2.44], [8.47, 9.17, 3.21], [5.76, 10.26, 2.95], [10.37, 3.01, 7.42], [10.12, 9.76, 5.71], [10.14, 3.25, 2.49], [4.06, 2.76, 0.12], [9.28, 1.29, 9.5], [0.45, 8.07, 8.08], [1.89, 4.08, 9.3], [7.72, 6.17, 0.22], [2.88, 8.67, 10.23], [1.72, 5.82, 6.96], [5.35, 4.0, 4.68], [7.07, 3.46, 9.89], [0.28, 1.19, 1.46], [5.14, 8.71, 5.21], [2.41, 3.11, 2.47], [5.95, 7.4, 3.39], [1.85, 0.96, 9.59], [8.31, 9.43, 8.06], [10.3, 4.91, 10.49], [3.27, 8.55, 2.75], [2.48, 4.56, 4.4], [5.68, 1.64, 8.11], [5.96, 8.61, 9.6], [3.06, 0.45, 1.56], [7.97, 1.45, 3.14], [1.59, 1.62, 5.23], [4.19, 7.51, 7.68], [6.59, 6.26, 6.28], [5.6, 4.77, 1.68], [4.5, 1.05, 5.59]]}}, "density": {"method": "The volume that VASP's r²SCAN+rVV10 gave after the learned potential's quench.", "known_error": "It was 4% from the measured density (root mean square) in 45 oxide glasses and dense films.", "g_per_cm3": 2.96}, "thermal_conductivity": {"method": "Calculated by the harmonic theory of Allen and Feldman, in r²SCAN+rVV10 without spin, by our plane-wave PAW DFT code. That relaxed the cell's atoms again at its volume, to 0.003 eV/Å, and found its force constants by perturbation theory, at 500 eV and Γ. They were interpolated to 4×4×4 wavevectors, with the long-ranged forces of the Born charges. A mode's diffusivity sums its couplings to the others by the heat flux, and we gave that sum's delta function a Gaussian's standard deviation of 1.6 meV, which is four spacings of the lower half of the modes. The modes have Bose–Einstein statistics, and the structure is frozen at every temperature. Anharmonicity, the long free paths of sound waves, any electrons' heat and a film's interfaces are left out.", "known_error": "It usually reads low, and it failed its check on films. For about 55 bulk oxide glasses at room temperature, it gave a median 0.8 of the measured value, and 0.65 to 1.1 for eight in ten. About a quarter of those were measured as diffusivities, which we multiplied by our own heat capacities. For 19 oxide and nitride films the median was 0.8 too, but that range was 0.5 to 1.6, and it predicted the changes between one laboratory's films no better than assuming none. In–Zn and In–Ga–Zn oxides read 0.45 to 0.75, and no oxide of Hf or Zr could be checked. Other temperatures are nearly unchecked, and the cold values can be much lower still, as Si₃N₄'s was at 100 K.", "cautions": ["Some of these results are doubtful; see the notes after them."], "at_300_k_w_per_m_k": 1.22, "along_x_y_and_z_at_300_k_w_per_m_k": [1.26, 1.14, 1.26], "by_temperature_w_per_m_k": {"100 K": 0.479, "150 K": 0.751, "200 K": 0.955, "250 K": 1.11, "300 K": 1.22, "400 K": 1.37, "500 K": 1.47, "600 K": 1.53}, "notes_on_the_results": {"cautions": ["In this cell, halving or doubling the Gaussian changes the value at 100 K by 12%."]}}, "dielectric_response": {"method": "Perturbation theory in r²SCAN+rVV10 by our DFT code, on a shifted 2×2×2 mesh, with the ions' part from the harmonic modes at Γ. One soft mode can dominate that part in a cell.", "known_error": "These weren't themselves checked against measurements. In 356 oxide cells both constants were a median 2% above those of a method in VASP, whose static constant erred by about 25% against measured oxides. That one was 1.6 to 1.8 times too high for five of nine films with much La or Zr, and only 0.4 to 0.6 of the four highest measured constants, those of Nb₂O₅, SrTa₂O₆, LaLuO₃ and a bismuth borate.", "electronic_dielectric_constant": 3.29, "static_dielectric_constant": 7.43, "mean_born_charges_e": {"Al": 2.86, "N": -2.22, "O": -1.91, "Si": 3.23}}, "run_times": ["r²SCAN+rVV10 relaxation, perturbation theory with a field and Allen–Feldman sums in our DFT code (104 atoms): 258 s on 16 vCPUs (AMD EPYC)."]}